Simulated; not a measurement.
{"formula": "ThRu4As12", "space_group": "Im-3", "property": "Bader charges", "method": {"name": "r²SCAN, with Bader's analysis of the density", "program": "our DFT code", "known_error": "In our tests on over 100 crystals, our DFT code's and VASP's mean charges of an element differed by 0.01 e in the median, and by about 0.3 e at most, in perchlorates, where our DFT code's match a calculation with all the electrons."}, "notes": ["A Bader charge is not an oxidation state: in a salt it's usually smaller, and in an alloy it also counts how the atoms share the space.", "Our own script averages the atoms' charges, and gives any maximum of the density on a bond between two like atoms of a non-metal or metalloid to those atoms.", "The values leave out spin–orbit coupling."], "caution": "The crystal's structure or ground state is in some doubt; see the notes after the results.", "values": {"mean_charges_e": {"Th": 1.98, "Ru": -0.07, "As": -0.14}, "mean_basin_volumes_Å3": {"Th": 21.8, "Ru": 16.2, "As": 18.6}}, "structure": {"cell": {"a": 8.532}, "sites": [["Th", "2a", 0, 0, 0], ["Ru", "8c", 0.25, 0.25, 0.25], ["As", "24g", 0, 0.1494, 0.3474]], "relaxed_in": "r²SCAN", "starting_structure": "a calculated one from the Alexandria database"}, "ground_state": {"method": "r²SCAN", "program": "our DFT code", "energy_above_hull_meV_per_atom": 0, "magnetic_order": "none"}, "notes_on_the_results": {"notes": ["The remaining notes are on the crystal's structure and ground state.", "In r²SCAN, a gap as narrow as this crystal's is often half the real one, or less."]}, "run_times": {"this_property": ["Our DFT code, r²SCAN single point with Bader charges (17 atoms, 5×5×5 k-mesh): 22 s on 4 vCPUs (Intel Xeon)."]}}